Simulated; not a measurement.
{"material": "P2₁3 PdGa(110) on P4/mmm TiAl(101)", "family": "joints between two conductors", "design": {"substrate": "TiAl", "film": "PdGa", "fit": 1}, "method": "One abrupt interface between two stoichiometric slabs in vacuum, at 0 K, with the film strained to the substrate. Indices are on the axes of each space group's standard setting. Each crystal was relaxed beforehand in r²SCAN+rVV10 in VASP. The learned potential PET-MAD ranked its faces and endings, and with D3 chose the arrangement, and but for magnetic metals and some other magnets set the film's thinning and inner displacements and each slab's far face, which DFT holds as they are. r²SCAN+rVV10 in our DFT code (PAW, 480 eV, dipole correction) relaxed up to 6 Å on each side of the interface, and the same atoms of each slab alone, for up to three pairs of endings. The values are those of the pair with the highest work of separation less the cost of its two cuts, which is the potential's less what the bare slabs gain in DFT.", "check_against_measurements": {"summary": "The works were compared with published values for 30 pairs. The 6 pairs of solid elements, whose values rest on estimated surface energies, were 0.27 J/m² off (root mean square), but the 24 of a metal on a carbide, nitride or boride, mostly measured as liquid drops and then raised by 28% (the median by which the solid metals' calculated surface energies exceed their liquids' measured surface tensions), were 1.3 J/m² too high on average, and their differences hardly beat predicting none (1.15 against 1.26 J/m²). The work functions of 41 faces, nearly all of elements, were 0.31 eV off, and 0.11 eV too low on average. Works between other compounds, and the distance, are unchecked. About a fifth of the library was added after this comparison: most of its magnets, ordered alloys and semimetals, every crystal of over 24 atoms, and those with Pr, Nd or a noble gas.", "properties": {"work of separation": {"bar": "missed, with an error in a change of 1.18 J/m², against a bar of 0.45 and 1.44 for predicting no change", "least_change_taken_as_resolved": "1.45 J/m²"}, "contact potential": {"bar": "missed, with an error in a change of 0.41 eV, against a bar of 0.30 and 0.82 for predicting no change", "least_change_taken_as_resolved": "0.45 eV"}}}, "warnings": ["Nothing tests how far the two crystals would react in time, or whether this interface could be grown. Other faces, endings or oxygen contents can give very different values."], "substrate": {"formula": "TiAl", "space_group": "P4/mmm", "lattice_lengths_A": [2.806, 2.806, 4.061], "face": "(101)", "cells_in_the_ending": 1, "outer_planes_before_relaxing": "TiAl, TiAl at 2.3 Å", "on_the_relaxed_bare_face": "each element's outermost atom lies at a depth of 0.0 Å for Al and 0.1 Å for Ti", "bare_work_function_eV": 4.4}, "film": {"formula": "PdGa", "space_group": "P2_13", "lattice_lengths_A": [4.889, 4.889, 4.889], "face": "(110)", "cells_in_the_ending": 1, "outer_planes_before_relaxing": "PdGa, Pd₂ at 0.9 Å, PdGa at 1.7 Å, Ga at 2.4 Å", "on_the_relaxed_bare_face": "each element's outermost atom lies at a depth of 0.0 Å for Ga and 0.1 Å for Pd", "note": "The lattice lengths are the unstrained crystal's, and the bare levels the strained film's.", "bare_work_function_eV": 4.58}, "fit": "2 cells of PdGa(110) on 5 of TiAl(101), with [001] along [10-1], in 69.3 Å² and 114 atoms; the film is strained by +1.5% and +1.0% in the plane and −1.1% along its normal", "values": {"work_of_separation_J_per_m2": 3.21, "shortest_distance_across_A": 2.33, "contact_potential_eV": 0.18}, "standard_errors": {}, "definitions": {"work_of_separation_J_per_m2": "The energy to part the interface into two relaxed slabs, with the film still strained.", "shortest_distance_across_A": "The shortest distance between an atom of the substrate and one of the film.", "contact_potential_eV": "The film's work function less the substrate's, on the bare faces that join."}, "search": ["the learned potential PET-MAD, with D3's dispersion, relaxed 48 placings of 3 pairs of endings, and has a work of separation of 3.37 J/m² for this one", "TiAl ends, before relaxing and in one cell of its face, in TiAl, TiAl at 2.3 Å", "PdGa ends, before relaxing and in one cell of its face, in PdGa, Pd₂ at 0.9 Å, PdGa at 1.7 Å, Ga at 2.4 Å", "TiAl's (101) is (111) on the fcc-like axes that are often used for it", "PdGa is chiral, and the search may have laid it in either hand"], "other_endings": ["in the same DFT with PdGa ending in Ga, PdGa at 0.6 Å, Pd₂ at 1.5 Å, PdGa at 2.4 Å, which ranks 0.31 J/m² behind: contact potential +0.39 eV and work of separation 2.79 J/m², with a bare work function of 4.79 eV for PdGa and Ga–Al nearest across (its joined cell's furthest atom, of Ga, moved 0.48 Å)", "in the same DFT with PdGa ending in Ga, Ga at 0.4 Å, PdGa at 1.1 Å, Pd₂ at 2.0 Å, which ranks 0.47 J/m² behind: contact potential +0.02 eV and work of separation 2.74 J/m², with a bare work function of 4.42 eV for PdGa and Ga–Ti nearest across (its joined cell's furthest atom, of Ga, moved 0.64 Å)"], "bonding": "shortest distance across 2.33 Å (Pd–Al, the film's atom first); contacts within 1.17 times their covalent radii and 0.7 Å of both atoms' shortest: Pd–Al 13.0 per nm² at 2.33–2.97 Å, Ga–Al 4.3 per nm² at 2.51–2.82 Å, Ga–Ti 5.8 per nm² at 2.63–3.18 Å, Pd–Ti 15.9 per nm² at 2.69–3.35 Å", "structure": {"cell_A": [[0.0, 4.936, 0.0], [-14.031, 0.0, 0.0], [0.0, 0.0, 38.4]], "symbols": "Ti Al Ti Al Ti Al Ti Al Ti Al Ti Al Ti Al Ti Al Ti Al Ti Al Ti Al Ti Al Ti Al Ti Al Ti Al Ti Al Ti Al Ti Al Ti Al Ti Al Ti Al Ti Al Ti Al Ti Al Ti Al Ga Ga Pd Ga Pd Pd Pd Ga Ga Ga Pd Ga Pd Pd Pd Ga Ga Ga Pd Ga Pd Pd Pd Ga Ga Ga Pd Ga Pd Pd Pd Ga Ga Ga Pd Ga Pd Pd Pd Ga Ga Ga Pd Ga Pd Pd Pd Ga Ga Ga Pd Ga Pd Pd Pd Ga Ga Ga Pd Ga Pd Pd Pd Ga", "substrate_atoms": 50, "positions_from_the_learned_potential_A": [[-11.23, 3.51, 7.47], [-9.82, 1.05, 7.35], [-11.23, 0.16, 9.75], [-9.82, 2.63, 9.73], [-11.22, 1.75, 12.04], [-9.82, 4.21, 12.04], [-11.21, 3.39, 14.38], [-9.87, 0.92, 14.4], [-11.23, 0.12, 16.97], [-9.8, 2.58, 16.87], [-8.42, 3.51, 7.47], [-7.02, 1.05, 7.35], [-8.42, 0.16, 9.75], [-7.01, 2.63, 9.73], [-8.42, 1.75, 12.04], [-7.02, 4.21, 12.04], [-8.44, 3.35, 14.35], [-6.98, 0.89, 14.35], [-8.46, 0.11, 16.54], [-7.02, 2.59, 16.55], [-5.61, 3.51, 7.47], [-4.21, 1.05, 7.35], [-5.61, 0.16, 9.75], [-4.21, 2.63, 9.73], [-5.61, 1.75, 12.04], [-4.21, 4.21, 12.04], [-5.6, 3.38, 14.34], [-4.21, 0.85, 14.37], [-5.61, 0.07, 16.82], [-4.06, 2.38, 16.5], [-2.81, 3.51, 7.47], [-1.4, 1.05, 7.35], [-2.81, 0.16, 9.75], [-1.4, 2.63, 9.73], [-2.81, 1.75, 12.04], [-1.4, 4.21, 12.04], [-2.79, 3.34, 14.31], [-1.42, 0.84, 14.34], [-2.78, 4.85, 16.71], [-1.41, 2.42, 16.6], [-0.0, 3.51, 7.47], [-12.63, 1.05, 7.35], [-0.0, 0.16, 9.75], [-12.63, 2.63, 9.73], [0.0, 1.75, 12.04], [-12.63, 4.21, 12.04], [-0.01, 3.3, 14.25], [-12.6, 0.83, 14.31], [-14.0, 4.82, 16.49], [-12.74, 2.38, 16.36], [-11.27, 0.93, 31.05], [-9.48, 2.83, 30.78], [-8.9, 0.3, 30.12], [-6.76, 3.85, 30.09], [-13.16, 1.43, 29.49], [-11.37, 3.84, 29.2], [-8.61, 2.79, 28.38], [-10.74, 1.32, 28.4], [-7.87, 0.41, 27.81], [-13.13, 2.86, 27.4], [-12.42, 0.33, 26.74], [-10.3, 3.79, 26.74], [-9.64, 1.36, 26.01], [-7.9, 3.84, 25.77], [-12.12, 2.81, 25.03], [-7.22, 1.32, 25.05], [-11.39, 0.4, 24.4], [-9.65, 2.86, 23.96], [-8.92, 0.32, 23.36], [-6.79, 3.77, 23.37], [-13.17, 1.35, 22.66], [-11.4, 3.84, 22.35], [-8.64, 2.77, 21.63], [-10.76, 1.34, 21.64], [-7.89, 0.33, 21.05], [-13.21, 2.95, 20.69], [-12.38, 0.34, 19.99], [-10.21, 3.88, 19.93], [-9.68, 1.34, 19.2], [-7.95, 3.75, 18.89], [-11.94, 2.84, 18.5], [-7.26, 1.25, 18.66], [-4.25, 0.93, 31.05], [-2.46, 2.83, 30.78], [-1.89, 0.3, 30.12], [-13.77, 3.85, 30.09], [-6.14, 1.43, 29.49], [-4.36, 3.84, 29.2], [-1.6, 2.79, 28.38], [-3.73, 1.32, 28.4], [-0.86, 0.41, 27.81], [-6.12, 2.86, 27.4], [-5.41, 0.33, 26.74], [-3.29, 3.79, 26.74], [-2.63, 1.36, 26.01], [-0.88, 3.84, 25.77], [-5.11, 2.81, 25.03], [-0.21, 1.32, 25.05], [-4.37, 0.4, 24.4], [-2.63, 2.86, 23.96], [-1.9, 0.35, 23.33], [-13.83, 3.78, 23.35], [-6.12, 1.33, 22.68], [-4.35, 3.86, 22.34], [-1.68, 2.84, 21.55], [-3.71, 1.35, 21.57], [-0.93, 0.41, 20.99], [-6.18, 2.93, 20.76], [-5.37, 0.34, 20.01], [-3.26, 3.9, 19.66], [-2.63, 1.44, 19.0], [-0.86, 3.89, 18.89], [-5.25, 2.84, 18.48], [-0.08, 1.45, 18.59]], "relaxed_positions_A": [[-11.23, 3.51, 7.47], [-9.82, 1.05, 7.35], [-11.23, 0.16, 9.75], [-9.82, 2.63, 9.73], [-11.22, 1.75, 12.04], [-9.82, 4.21, 12.04], [-11.22, 3.4, 14.38], [-9.87, 0.92, 14.42], [-11.25, 0.11, 17.02], [-9.82, 2.57, 16.86], [-8.42, 3.51, 7.47], [-7.02, 1.05, 7.35], [-8.42, 0.16, 9.75], [-7.01, 2.63, 9.73], [-8.42, 1.75, 12.04], [-7.02, 4.21, 12.04], [-8.44, 3.33, 14.38], [-6.99, 0.89, 14.38], [-8.47, 0.11, 16.59], [-7.02, 2.59, 16.58], [-5.61, 3.51, 7.47], [-4.21, 1.05, 7.35], [-5.61, 0.16, 9.75], [-4.21, 2.63, 9.73], [-5.61, 1.75, 12.04], [-4.21, 4.21, 12.04], [-5.59, 3.36, 14.36], [-4.21, 0.85, 14.37], [-5.6, 0.09, 16.83], [-4.06, 2.39, 16.49], [-2.81, 3.51, 7.47], [-1.4, 1.05, 7.35], [-2.81, 0.16, 9.75], [-1.4, 2.63, 9.73], [-2.81, 1.75, 12.04], [-1.4, 4.21, 12.04], [-2.79, 3.33, 14.32], [-1.42, 0.84, 14.35], [-2.78, 4.84, 16.73], [-1.4, 2.43, 16.61], [-0.0, 3.51, 7.47], [-12.63, 1.05, 7.35], [-0.0, 0.16, 9.75], [-12.63, 2.63, 9.73], [0.0, 1.75, 12.04], [-12.63, 4.21, 12.04], [-0.01, 3.28, 14.27], [-12.6, 0.83, 14.31], [-14.0, 4.84, 16.52], [-12.74, 2.38, 16.36], [-11.26, 0.88, 31.09], [-9.47, 2.78, 30.82], [-8.9, 0.25, 30.17], [-6.75, 3.8, 30.13], [-13.15, 1.37, 29.53], [-11.37, 3.78, 29.24], [-8.6, 2.73, 28.42], [-10.73, 1.27, 28.44], [-7.86, 0.36, 27.85], [-13.12, 2.81, 27.44], [-12.41, 0.28, 26.78], [-10.29, 3.73, 26.78], [-9.63, 1.3, 26.05], [-7.89, 3.78, 25.81], [-12.12, 2.75, 25.08], [-7.21, 1.26, 25.09], [-11.38, 0.35, 24.44], [-9.64, 2.8, 24.0], [-8.9, 0.27, 23.38], [-6.77, 3.73, 23.41], [-13.15, 1.33, 22.67], [-11.38, 3.83, 22.37], [-8.65, 2.73, 21.63], [-10.77, 1.32, 21.64], [-7.88, 0.3, 21.09], [-13.21, 2.94, 20.73], [-12.34, 0.28, 19.95], [-10.19, 3.85, 19.92], [-9.65, 1.32, 19.15], [-7.91, 3.77, 18.9], [-11.95, 2.79, 18.52], [-7.22, 1.26, 18.7], [-4.25, 0.88, 31.09], [-2.46, 2.78, 30.82], [-1.88, 0.25, 30.17], [-13.76, 3.8, 30.13], [-6.14, 1.37, 29.53], [-4.35, 3.78, 29.24], [-1.59, 2.73, 28.42], [-3.72, 1.27, 28.44], [-0.85, 0.36, 27.85], [-6.11, 2.81, 27.44], [-5.4, 0.28, 26.78], [-3.28, 3.73, 26.78], [-2.62, 1.3, 26.05], [-0.87, 3.78, 25.81], [-5.1, 2.75, 25.08], [-0.2, 1.26, 25.09], [-4.37, 0.35, 24.44], [-2.62, 2.8, 24.0], [-1.88, 0.28, 23.36], [-13.8, 3.74, 23.4], [-6.12, 1.3, 22.7], [-4.35, 3.83, 22.37], [-1.68, 2.78, 21.55], [-3.72, 1.31, 21.64], [-0.88, 0.36, 21.05], [-6.18, 2.91, 20.77], [-5.32, 0.29, 20.0], [-3.23, 3.88, 19.72], [-2.63, 1.46, 18.92], [-0.86, 3.92, 18.88], [-5.22, 2.82, 18.47], [-0.1, 1.45, 18.64]], "largest_force_eV_per_A": 0.017}, "run_times": ["structure search with the learned potential PET-MAD and D3 (114 atoms): 198 s on 16 vCPUs (AMD EPYC).", "r²SCAN+rVV10 relaxation of a slab in our DFT code, 7 runs (50 to 114 atoms): 50 to 419 s each on 16 vCPUs (AMD EPYC).", "r²SCAN+rVV10 single point of a slab in our DFT code, 7 runs (50 to 114 atoms): 31 to 246 s each on 16 vCPUs (AMD EPYC, Intel Xeon)."]}